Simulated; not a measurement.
{"formula": "Rb2GeSe3", "space_group": "P-1", "property": "orbital make-up of the electronic states", "method": {"name": "r²SCAN+rVV10, with Löwdin's projections of the states", "program": "our DFT code", "known_error": "In our tests on 61 crystals, our DFT code and VASP agreed within 0.05 eV on a centre and 1 point on a share nine times in ten, but another choice of orbitals often changes a share by 10 to 60% of itself, and typically moves a centre by 0.1 eV, or by 0.3 for an early metal's d and 0.7 for a metal's p."}, "notes": ["Our DFT code projects the states on free atoms' orbitals, made orthogonal by Löwdin's method, and our own script averages over energy, so counts and shares are approximate.", "A shell's centre is the mean energy of the middle 80% of its filled states, over all its element's atoms, and its marks are the means around their 10% and 90% points. Its count includes its share of the bonds, so a formally empty shell has one too.", "Energies are from the valence-band top, and states are counted down to −17 eV. A shell may have gaps between its marks, so its centre is a mean and needn't be a level. Weight in a distant band can pull a mark far out, and the centre too.", "The shares of the highest filled and the lowest empty state are means over any states that are degenerate with them. Those within 0.3 eV can differ, since a flatter band nearby can outweigh that state.", "The rest of the states lies in shells that aren't named, such as most elements' outer s, or in no orbital, as between the atoms. Most metals' empty p shells aren't projected on, so their neighbours' counts and shares take in part of that weight.", "These states are calculated without spin–orbit coupling, which would split Rb 4p and Se 4p.", "The remaining notes are on the crystal's structure and ground state.", "The gap in r²SCAN+rVV10 is typically 20 to 30% too narrow, by our tests."], "structure": {"cell": {"a": 7.093, "b": 7.648, "c": 8.904, "alpha": 73, "beta": 69.21, "gamma": 64.65}, "sites": [["Rb", "2i", 0.0865, 0.1957, 0.1319], ["Rb", "2i", 0.3342, 0.5563, 0.3174], ["Ge", "2i", 0.372, 0.0546, 0.6865], ["Se", "2i", 0.173, 0.3748, 0.7242], ["Se", "2i", 0.2687, 0.971, 0.4894], ["Se", "2i", 0.3869, 0.8136, 0.9129]], "relaxed_in": "r²SCAN+rVV10", "starting_structure": "a calculated one from the Alexandria database"}, "values": {"filled_shells": {"Rb 4p": {"electrons_per_atom": 6.0, "centre_eV": -10.22, "lower_mark_eV": -10.3, "upper_mark_eV": -10.1}, "Ge 4s": {"electrons_per_atom": 1.3, "centre_eV": -9.1, "lower_mark_eV": -13.8, "upper_mark_eV": -6.6}, "Ge 4p": {"electrons_per_atom": 2.3, "centre_eV": null, "lower_mark_eV": null, "upper_mark_eV": -2.2}, "Se 4p": {"electrons_per_atom": 4.8, "centre_eV": -1.36, "lower_mark_eV": -4.4, "upper_mark_eV": -0.2}}, "shares_within_0.3_eV_of_the_valence_band_top_percent": {"Se 4p": 97, "the rest": 2}, "shares_within_0.3_eV_of_the_conduction_band_bottom_percent": {"Se 4p": 49, "Ge 4s": 28, "Ge 4p": 9, "the rest": 14}, "shares_of_the_highest_filled_state_percent": {"Se 4p": 99, "the rest": 1}, "shares_of_the_lowest_empty_state_percent": {"Se 4p": 43, "Ge 4s": 27, "Ge 4p": 11, "the rest": 19}}, "ground_state": {"method": "r²SCAN+rVV10", "program": "our DFT code", "energy_above_hull_meV_per_atom": 0, "magnetic_order": "none"}, "notes_on_the_results": {"notes": ["Part of Ge 4p lies far down, among the s bands, which pull its lower mark down to −12.2 eV, and can pull its centre too, which comes out at −5.08 eV, so neither is given as a value.", "The highest energy at which Rb 4p holds most of the states is −10.02 eV, and the next band begins 2.60 eV above that."]}, "run_times": {"this_property": ["Our DFT code, r²SCAN+rVV10 single point with density of states (12 atoms, 48 k-points, 504-point k-mesh for the density of states): 63 s on 16 vCPUs (Intel Xeon)."]}}